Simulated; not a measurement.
{"formula": "La2FeCo3Si4", "space_group": "P-4m2", "property": "plasma frequency and Fermi velocity", "method": {"name": "r²SCAN", "program": "The DFT code and BoltzTraP2 26.3.1", "known_error": "In our tests on 28 metals, its plasma frequencies missed the measured ones by 13% in the median and were mostly too high, most of all in the magnets Fe and FeSn, at 1.7 and 2.6 times the measured."}, "notes": ["BoltzTraP2 interpolated the bands from 1932 irreducible k-points. The sums over the Fermi surface are at 300 K, without spin–orbit coupling, averaged over magnetic domains. The plasma frequency is Drude's, unscreened. All electrons are taken to have one mean free path λ, which isn't calculated. Correlations that make electrons heavier are left out.", "These are the figures of the magnetic order that is given, and can change much with that order.", "The remaining notes are on the crystal's structure and ground state.", "r²SCAN puts the magnetic metals Cr, Fe and Co too low in energy beside many of their compounds, so one that has been made can seem unstable, most of all where that element is among its competing phases.", "r²SCAN can give a metal moments that are too large, or that the real one lacks, and can choose the wrong order."], "caution": "The crystal's structure or ground state is in some doubt; see the notes after the results.", "values": {"plasma_frequency_eV": 2.12, "rms_fermi_velocity_1e5_m_per_s": 2.25, "resistivity_times_mean_free_path_1e-16_ohm_m2": 27.7, "lowest_plasma_frequency_eV": 2.03, "highest_plasma_frequency_eV": 2.29, "resistivity_times_mean_free_path_along_best_axis_1e-16_ohm_m2": 25.8, "resistivity_times_mean_free_path_along_worst_axis_1e-16_ohm_m2": 28.8}, "structure": {"cell": {"a": 4.047, "c": 10.016}, "sites": [["La", "2g", 0, 0.5, 0.2526], ["Fe", "1a", 0, 0, 0], ["Co", "1b", 0.5, 0.5, 0], ["Co", "1c", 0.5, 0.5, 0.5], ["Co", "1d", 0, 0, 0.5], ["Si", "2g", 0, 0.5, 0.6082], ["Si", "2g", 0, 0.5, 0.888]], "relaxed_in": "r²SCAN", "starting_structure": "a guess, made by putting other elements into another crystal's structure, and relaxing or resizing it with learned potentials"}, "ground_state": {"method": "r²SCAN", "program": "dft", "energy_above_hull_meV_per_atom": 18, "magnetic_order": "antiferromagnetic", "kind_of_order_is_decided_in_this_method": false}, "notes_on_the_results": {"notes": ["The plasma frequency is 2.03 eV in the ab plane and 2.29 along c, with a root mean square of 2.12. On their own k-mesh, these sums have 0.56 states per eV and atom at the Fermi level.", "The resistivity times λ is 28.8 × 10⁻¹⁶ Ω m² in the ab plane and 25.8 along c, with a harmonic mean of 27.7.", "The remaining notes are on the crystal's structure and ground state.", "The magnetic order is undecided, since the lowest states are too close to rank with confidence.", "In its magnetic order, a distortion strains the crystal by up to 0.8%, which is averaged out in the structure that is given."]}, "run_times": {"this_property": ["r²SCAN single point with band energies, 14 runs (20 atoms, 288 k-points, spin-polarised): from 57 s (bands at 50 k-points) to 3.3 min (bands at 320 k-points) on 16 vCPUs (AMD EPYC), summing to 31 min.", "BoltzTraP2, band interpolation and Boltzmann transport, 5 runs (20 atoms): from 4 s (20 bands, 50 irreducible k-points) to 26 s (22 bands, 1,932 irreducible k-points) on 4 vCPUs (AMD EPYC), summing to 50 s.", "Together these used 8.3 vCPU-hours."]}}